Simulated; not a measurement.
{"formula": "Mn5Ir", "space_group": "Amm2", "property": "altermagnetism and spin splitting", "method": {"name": "r²SCAN", "program": "dft", "known_error": "Its classing of a given order agreed with a second analysis for all 137 antiferromagnets in our tests, so it is as sure as the calculated order and structure."}, "notes": ["The values leave out spin–orbit coupling.", "The remaining notes are on the crystal's structure and ground state.", "A non-collinear magnetic order, of which none was calculated, may be lower.", "r²SCAN can give a metal moments that are too large, or that the real one lacks, and can choose the wrong order.", "r²SCAN's large moments on Mn made several metals' volumes over 5% too large in our tests."], "caution": "The crystal's structure or ground state is in some doubt; see the notes after the results.", "values": {"is_altermagnet": false, "largest_spin_moment_within_a_sphere_μB": 3.7}, "structure": {"cell": {"a": 4.429, "b": 8.331, "c": 4.619}, "sites": [["Mn", "2a", 0, 0, 0], ["Mn", "4d", 0, 0.1651, 0.4677], ["Mn", "4e", 0.5, 0.1701, 0.8465], ["Ir", "2b", 0.5, 0, 0.3502]], "relaxed_in": "r²SCAN", "starting_structure": "a calculated one from the Alexandria database"}, "ground_state": {"method": "r²SCAN", "program": "dft", "energy_above_hull_meV_per_atom": 29, "magnetic_order": "antiferromagnetic"}, "notes_on_the_results": {"notes": ["In the calculated order, spins are opposed in all of the Mn1–Mn2 pairs at 2.56 Å and in all of the Mn2–Mn3 pairs at 2.66 Å. An element's sites are numbered as they come in the structure. The real crystal's pattern can be another.", "It isn't an altermagnet, since a translation takes one spin's atoms to the other's, which makes the two spins' bands the same at every k-point. None of the orders that were searched is one.", "The remaining notes are on the crystal's structure and ground state.", "The crystal's relaxation began in space group P-62m with 6 atoms in the primitive cell, and didn't keep that symmetry.", "Another structure of this formula, one from Alexandria in space group Cmmm, lies 17 meV per atom below the crystal."]}}